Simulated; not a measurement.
{"formula": "C12H10O4", "space_group": "P-1", "property": "relaxed structure and formation energy", "method": {"name": "r²SCAN+rVV10", "program": "dft", "known_error": "On molecular and organic crystals with hydrogen in our tests, none with a Hubbard U, it put 14 formation energies 0.1 eV per atom below their measured enthalpies, and made volumes 5% too small, on average. Its competing phases and elements may have used any of our builds. Put on one zero, their energies agreed within 0.13 meV per atom in nine of ten, but about one magnetic run in fifty ended in another state."}, "notes": ["The hull is built from a list of measured and predicted phases of these elements, in the same method. Most of those were relaxed by a learned potential and then loosely by DFT, which in a few left the potential's cell as it was.", "The formation energy leaves out zero-point energy, which matters with so much hydrogen.", "The cohesive energy is relative to free atoms, and not to free molecules.", "An organic compound can lie far above the hull and still keep, since its bonds change only over high barriers.", "The groups are judged by their atoms' distances, and leave out bonds to metals.", "A label such as C1 counts that element's sites, in the structure's order.", "The formation energy is relative to graphite, H₂ molecules and O₂ molecules.", "Our list of phases has no other structure of this formula, so none was compared.", "In a crystal of molecules, the gap in r²SCAN+rVV10 was typically 35 to 45% narrower than by G₀W₀ in our tests."], "structure": {"cell": {"a": 7.213, "b": 8.266, "c": 8.828, "alpha": 68.59, "beta": 74.17, "gamma": 88.64}, "sites": [["C", "2i", 0.0141, 0.2742, 0.209], ["C", "2i", 0.0556, 0.1174, 0.1835], ["C", "2i", 0.055, 0.0362, 0.6985], ["C", "2i", 0.1281, 0.7946, 0.1488], ["C", "2i", 0.1264, 0.7224, 0.652], ["C", "2i", 0.2034, 0.0391, 0.5546], ["C", "2i", 0.2097, 0.1085, 0.0445], ["C", "2i", 0.2333, 0.8771, 0.5326], ["C", "2i", 0.2421, 0.9511, 0.0301], ["C", "2i", 0.3199, 0.3687, 0.4433], ["C", "2i", 0.3243, 0.1951, 0.4269], ["C", "2i", 0.3322, 0.27, 0.9204], ["H", "2i", 0.0976, 0.3946, 0.1202], ["H", "2i", 0.1538, 0.6022, 0.6302], ["H", "2i", 0.1838, 0.4245, 0.4298], ["H", "2i", 0.2425, 0.3695, 0.8636], ["H", "2i", 0.3321, 0.3575, 0.5669], ["H", "2i", 0.3558, 0.9361, 0.9282], ["H", "2i", 0.4088, 0.3253, 0.9841], ["H", "2i", 0.4386, 0.4541, 0.3419], ["H", "2i", 0.4189, 0.9945, 0.328], ["H", "2i", 0.4388, 0.2425, 0.8207], ["O", "2i", 0.0188, 0.1897, 0.7173], ["O", "2i", 0.1424, 0.6487, 0.1475], ["O", "2i", 0.3637, 0.8683, 0.3974], ["O", "2i", 0.4394, 0.1835, 0.2977]], "relaxed_in": "r²SCAN+rVV10", "before_relaxation": {"source": "a measured one from the Crystallography Open Database", "space_group": "P-1", "cell": {"a": 7.514, "b": 8.352, "c": 9.08, "alpha": 69.07, "beta": 72.27, "gamma": 89.13}, "sites": [["C", "2i", 0.0112, 0.2716, 0.2165], ["C", "2i", 0.0535, 0.1198, 0.1884], ["C", "2i", 0.0563, 0.0314, 0.6961], ["C", "2i", 0.122, 0.8027, 0.1506], ["C", "2i", 0.1282, 0.728, 0.6469], ["C", "2i", 0.2028, 0.0385, 0.5525], ["C", "2i", 0.2048, 0.112, 0.0488], ["C", "2i", 0.2323, 0.8794, 0.5316], ["C", "2i", 0.2346, 0.9595, 0.0334], ["C", "2i", 0.3146, 0.3661, 0.4424], ["C", "2i", 0.3222, 0.196, 0.4258], ["C", "2i", 0.3271, 0.2737, 0.9248], ["H", "2i", 0.0801, 0.3751, 0.1398], ["H", "2i", 0.1533, 0.6248, 0.6312], ["H", "2i", 0.1948, 0.4064, 0.4401], ["H", "2i", 0.2507, 0.3568, 0.8775], ["H", "2i", 0.3316, 0.3555, 0.546], ["H", "2i", 0.3322, 0.9552, 0.9432], ["H", "2i", 0.3916, 0.3201, 0.9795], ["H", "2i", 0.4125, 0.4468, 0.352], ["H", "2i", 0.4149, 0.967, 0.335], ["H", "2i", 0.4174, 0.2475, 0.838], ["O", "2i", 0.0209, 0.184, 0.7169], ["O", "2i", 0.137, 0.6611, 0.1461], ["O", "2i", 0.3648, 0.8699, 0.3978], ["O", "2i", 0.4366, 0.1865, 0.2998]]}}, "values": {"formation_energy_eV_per_atom": -0.318, "energy_above_hull_meV_per_atom": 200, "cohesive_energy_eV_per_atom": 5.21, "band_gap_eV": 2.38, "gap_is_direct": false, "least_direct_gap_eV": 2.52, "density_g_per_cm3": 1.54, "volume_Å3_per_atom": 9.03, "magnetic_order": "none", "covalent_groups_of_non_metals_per_formula_unit": {"C12H10O4": 1}, "dimensions_of_bonding": 0, "is_polar": false, "nearest_neighbours_Å": {"H–O": 1.02, "C–H": 1.08, "C–O": 1.21, "C–C": 1.36}, "neighbours": {"C1, C5 and C9": "1 H at 1.08 Å and 2 C at 1.36 to 1.43 Å (C–C–C 120 to 122°)", "C2, C6 and C7": "3 C at 1.36 to 1.49 Å", "C3, C8 and C11": "1 O at 1.25 to 1.35 Å and 2 C at 1.40 to 1.49 Å", "C4": "2 O at 1.21 and 1.40 Å and 1 C at 1.43 Å", "C10 and C12": "3 H at 1.09 Å and 1 C at 1.49 Å", "H1, H2, H3, H4, H5, H6, H7, H8 and H10": "1 C at 1.08 to 1.09 Å", "H9": "1 O at 1.02 Å, facing 1 O at 1.49 Å (O–H···O 154°)", "O1": "2 C at 1.35 and 1.40 Å (123° apart)", "O2 and O4": "1 C at 1.21 to 1.25 Å", "O3": "1 H at 1.02 Å and 1 C at 1.33 Å"}, "lowest_mixture_of_other_formulas": [{"formula": "H2O", "space_group": "R-3", "share_of_atoms": 0.462, "formation_energy_eV_per_atom": -1.067, "structure_is_from": "the Materials Project"}, {"formula": "C", "share_of_atoms": 0.442}, {"formula": "CH4", "space_group": "I-43m", "share_of_atoms": 0.096, "formation_energy_eV_per_atom": -0.258, "structure_is_from": "the Materials Project"}], "energy_above_that_mixture_meV_per_atom": 200}, "measured": ["Measured at an unlisted temperature: a = 7.514 Å, b = 8.352 Å, c = 9.080 Å, α = 69.07°, β = 72.27° and γ = 89.13° (Li et al., Dalton transactions, 2014; COD 7028419). The relaxed volume is 6.8% smaller. In the measured cell, the relaxed fractional coordinates put every atom but H within 0.11 Å of its measured place, and every H within 0.28 Å. A measured place of H is often rough, above all where it was found with X-rays, which hardly see H and put it too near the atom that it is bonded to."], "notes_on_the_results": {"notes": ["DFT reaches this structure both by itself and after a learned potential has taken the relaxation's first steps. No distortion of lower symmetry was looked for, except any that an order of spins or orbitals brings, so the crystal may be unstable against one.", "Its volume ends 7% smaller than in the measured structure from which it began. The calculation leaves out thermal and zero-point expansion.", "The strongest bonds, judged by their lengths, form separate C₁₂H₁₀O₄ groups, and the shortest contact between those is H–O at 2.24 Å. Between atoms other than H it is C–O at 3.00 Å.", "No moments survive from a start with parallel spins.", "The band gap is indirect, from a point near k = (0.26, 0.13, 0.01) to a point near k = (0.02, 0.2, 0.49). The least direct gap lies at a point near k = (−0.06, 0.1, 0.23). Here k is in the reciprocal axes of the conventional cell."]}, "run_times": {"relaxation_and_ground_state": ["The learned potential PET-MAD, first guess at the structure, which DFT may not use (52 atoms): 35 s on 4 vCPUs (Intel Xeon).", "r²SCAN+rVV10 single point, 2 runs (52 atoms, 3×3×3 k-mesh, spin-polarised): 10 to 11 s each on 16 vCPUs (AMD EPYC).", "r²SCAN+rVV10 relaxation, 4 runs (52 atoms): from 10 s (24 k-points, 2 steps) to 34 s (3×3×3 k-mesh, 15 steps) on 16 vCPUs (AMD EPYC), summing to 88 s.", "r²SCAN+rVV10 single point with band energies, 3 runs (52 atoms, 24 k-points): from 12 s (bands at 30 k-points) to 22 s (bands at 94 k-points) on 16 vCPUs (AMD EPYC), summing to 54 s.", "Together these used 46 vCPU-minutes."]}}